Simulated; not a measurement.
{"formula": "Y6RhPd2", "space_group": "Immm", "property": "electric field gradients and quadrupole couplings", "method": {"name": "r²SCAN", "program": "our DFT code", "known_error": "In our tests on 74 crystals, 83 quadrupole couplings of various elements lay typically 10% from the measured ones, and within 25% four times in five, though small ones can be far off."}, "notes": ["The gradients are for atoms at rest. Vzz is the tensor's principal value of largest size. A coupling is the size of eQVzz/h, for the isotope's tabulated quadrupole moment Q (Stone, IAEA, INDC(NDS)-0833, 2021). A site's number counts its element's sites in the structure's order."], "caution": "Some of these results are doubtful; see the notes after them.", "structure": {"cell": {"a": 9.638, "b": 9.676, "c": 9.695}, "sites": [["Y", "8l", 0, 0.3318, 0.3], ["Y", "8m", 0.1714, 0, 0.259], ["Y", "8n", 0.1834, 0.2619, 0], ["Rh", "2a", 0, 0, 0], ["Rh", "2d", 0.5, 0, 0.5], ["Pd", "4e", 0.3383, 0, 0], ["Pd", "4h", 0, 0.1319, 0.5]], "relaxed_in": "r²SCAN", "starting_structure": "a calculated one from the Alexandria database"}, "values": {"sites": {"Y1": {"Vzz_1e21_V_per_m2": 4.45, "asymmetry": 0.95}, "Y2": {"Vzz_1e21_V_per_m2": -4.64, "asymmetry": 0.44}, "Y3": {"Vzz_1e21_V_per_m2": 5.16, "asymmetry": 0.1}, "Rh1": {"Vzz_1e21_V_per_m2": 1.12, "asymmetry": 0.28}, "Rh2": {"Vzz_1e21_V_per_m2": -13.9, "asymmetry": 0.91}, "Pd1": {"Vzz_1e21_V_per_m2": 9.76, "asymmetry": 0.06, "Vzz_axis": "along b", "isotope": "105Pd", "quadrupole_coupling_size_MHz": 156, "highest_NQR_line_MHz": 46.7}, "Pd2": {"Vzz_1e21_V_per_m2": -5.98, "asymmetry": 0.45, "Vzz_axis": "along a", "isotope": "105Pd", "quadrupole_coupling_size_MHz": 95.4, "highest_NQR_line_MHz": 27.6}}}, "ground_state": {"method": "r²SCAN", "program": "our DFT code", "energy_above_hull_meV_per_atom": 63, "magnetic_order": "none"}, "notes_on_the_results": {"notes": ["By Löwdin's projections, Pd1's d orbitals hold 9.31 electrons, and dxy + dx²−y² − (dxz + dyz)/2 − dz² is −0.03, with z along the axis of Vzz; Pd2's d orbitals hold 9.31 electrons, and dxy + dx²−y² − (dxz + dyz)/2 − dz² is −0.04, with z along the axis of Vzz. These counts move charge from anions to cations, so they compare only between sites with like neighbours, and to about 0.03 electron. A positive imbalance makes Vzz more positive, but uneven p orbitals, which aren't counted, often outweigh it.", "The gradient at Pd1 and Pd2 is what is left of large parts that cancel. In our repeats of gradients over 0.3 × 10²¹ V/m² that passed our other checks, our DFT code's and VASP's sizes differed by over a quarter at 3 of 36 sites of Pd and 12 of 55 of Pt.", "At Y1, Y2, Y3, Rh1 and Rh2, a coarser mesh of k-points may change the gradient by up to a quarter, or by 0.04 × 10²¹ V/m² where it is small.", "Where the asymmetry is near 1, Vzz's sign and axis say little."]}, "run_times": {"this_property": ["Our DFT code, r²SCAN single point with electric field gradients, 2 runs (18 atoms): 12 s (192 k-points) and 52 s (500 k-points) on 16 vCPUs.", "Our DFT code, r²SCAN single point (18 atoms, 192 k-points): 21 s on 16 vCPUs (AMD EPYC).", "Together these used 23 vCPU-minutes."]}}